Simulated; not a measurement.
{"formula": "KAgCmTe3", "space_group": "Cmcm", "property": "electric field gradients and quadrupole couplings", "method": {"name": "r²SCAN+rVV10", "program": "dft", "known_error": "In our tests on 74 crystals, none a known magnet or with a U, 83 quadrupole couplings lay typically 10% from the measured ones, but small ones can be far off, and in four salts with nearly degenerate d orbitals Fe's Mössbauer splittings were mostly 1.6 to 3 times too large."}, "notes": ["The gradients are for atoms at rest. Vzz is the tensor's principal value of largest size. A coupling is the size of eQVzz/h, for the isotope's tabulated quadrupole moment Q (Stone, IAEA, INDC(NDS)-0833, 2021). A site's number counts its element's sites in the structure's order.", "Spin–orbit coupling is left out, which can move the gradients at and beside Cm and Te. In our tests it moved some heavy elements' by next to nothing, and Bi's in Bi₂Se₃ by over half.", "The gradients are those of the magnetic state, whose order, uneven filling of the orbitals or slight distortion can give a site a gradient or an asymmetry that the structure's symmetry forbids. Where it makes a site's atoms differ, the largest is given. An NQR line leaves out the hyperfine field of that order, which would split it.", "The remaining notes are on the crystal's structure and ground state.", "Nearly all the compounds of Cm from which the hull is built are copies of like elements' compounds, so a missing competing phase is likelier than usual."], "caution": "Some of these results are doubtful; see the notes after them.", "structure": {"cell": {"a": 4.388, "b": 15.249, "c": 11.621}, "sites": [["K", "4c", 0, 0.2469, 0.25], ["Ag", "4c", 0, 0.5405, 0.25], ["Cm", "4a", 0, 0, 0], ["Te", "4c", 0, 0.9268, 0.25], ["Te", "8f", 0, 0.3606, 0.5504]], "relaxed_in": "r²SCAN+rVV10", "starting_structure": "a guess, made by putting other elements into a structure that a learned potential had relaxed, and scaling its cell"}, "values": {"sites": {"K": {"Vzz_1e21_V_per_m2": -0.13, "asymmetry": 0.43, "Vzz_axis": "along a", "isotope": "39K", "quadrupole_coupling_size_MHz": 0.183, "highest_NQR_line_MHz": 0.094}, "Ag": {"Vzz_1e21_V_per_m2": -2.36, "asymmetry": 0.56}, "Cm": {"Vzz_1e21_V_per_m2": null}, "Te1": {"Vzz_1e21_V_per_m2": 15.0, "asymmetry": 0.4}, "Te2": {"Vzz_1e21_V_per_m2": 13.9, "asymmetry": 0.47}}}, "ground_state": {"method": "r²SCAN+rVV10", "program": "dft", "energy_above_hull_meV_per_atom": 68, "magnetic_order": "antiferromagnetic", "kind_of_order_is_decided_in_this_method": false}, "notes_on_the_results": {"notes": ["In 10²¹ V/m², Vzz comes out as +7.46 (asymmetry 0.13) at Cm. That isn't given as a value, since the f shell may be partly filled, and this calculation can't be relied on for which of its orbitals are filled.", "At Ag, Te1 and Te2, a coarser mesh of k-points may change the gradient by up to a quarter, or by 0.04 × 10²¹ V/m² where it is small.", "The remaining notes are on the crystal's structure and ground state.", "The magnetic order is undecided, since the lowest states are too close to rank with confidence.", "Against the structure on which the magnetic orders were first compared, the lowest one's relaxation strains the crystal by up to 2.3% and shifts atoms by up to 0.09 Å.", "r²SCAN+rVV10 can choose the wrong magnetic order in a metal."]}, "run_times": {"this_property": ["r²SCAN+rVV10 single point with electric field gradients, 2 runs (24 atoms, spin-polarised): 3.7 min (144 k-points) and 4.6 min (240 k-points) on 16 vCPUs (Intel Xeon)."]}}